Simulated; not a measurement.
{"material": "Ge/GaAs₀.₆₈₇₅P₀.₃₁₂₅ on ZnSe(110)", "family": "junctions between semiconductors of different families", "design": {"substrate": "ZnSe", "face": "110", "first": "Ge", "second": "GaAs0.6875P0.3125"}, "junction": "Ge/GaAs₀.₆₈₇₅P₀.₃₁₂₅ on ZnSe(110)", "substrate": "ZnSe", "face": "110", "method": "VASP. Each layer is strained to the substrate's lattice and relaxed in r²SCAN+rVV10. Its band edges are HSE06's, plus the shift that spin–orbit coupling gives the valence edge in r²SCAN. A superlattice of the two, relaxed in r²SCAN, lines them up. An alloy's conduction edge is the centre of its lowest unfolded valley. Its valence edge comes from the centre of its cell's three top levels, split again by the standard three-band formula, with its parents' calculated splitting under this strain and the cell's own strength of spin–orbit coupling.", "check_against_measurements": {"summary": "Against 14 measured junctions between families, the barrier for holes missed by 0.38 eV on average and by up to 0.75. Ten have germanium or its tin alloy as one side, six of them from one laboratory, and all ten steps came out too large in size. Only two join a III–V to a II–VI, and both came out about 0.2 eV too small. The other two, with silicon and copper chloride, came out 0.6 eV too small, and silicon-rich layers were left out of these rules after that was seen. Ten were measured on (001), where the offset depends on the interface's make-up, and all were calculated on (110). Barriers for electrons missed by 0.34 on average, their changes were no better than predicting none, and the gaps weren't scored.", "properties": {"barrier for holes": {"bar": "missed, with values 0.38 eV off on average against a bar of 0.34, though its error in a change is 0.17 where predicting no change has 0.49", "least_change_taken_as_resolved": "0.65 eV"}}, "failed": {"barrier for electrons": "an error in a change of 0.34 eV, against a bar of 0.17 and 0.33 for predicting no change"}}, "limits": "The atoms are at rest and the interfaces abrupt. Each layer is taken as coherent and uniform, whether or not it could be grown so. This method's gaps are mostly too small, by up to about 0.3 eV in cubic III–V compounds, 0.5 in cubic II–VI ones and 0.9 in ZnO, so it can close a narrow gap that is really open. Real interfaces between families mix and dope each other, which is left out. Against the centre of the top levels in cells of 256 atoms, in r²SCAN without spin–orbit coupling, an alloy's valence edge was mostly within 0.04 eV, but up to 0.12 too low in alloys of very unlike anions, whose highest, partly localised level lay up to 0.18 above it. The small cell also mixes the valleys, so the conduction edge can lie 0.3 eV above the cell's lowest level, and is then uncertain by about 0.1.", "definition": "A barrier is the step in energy that a carrier meets in passing from the first layer into the second, as the mean of the superlattice's two interfaces. For electrons it is the second layer's conduction edge less the first's, and for holes the first layer's valence edge less the second's.", "barriers_eV": {"HSE06": {"electrons": 0.126, "holes": 0.643}, "HSE06 with spin–orbit coupling": {"electrons": 0.126, "holes": 0.679}}, "alignment_as_calculated": "of type I, with both carriers in the first layer, though its smaller barrier is near enough to zero for the method's error to change the type", "first_layer": {"material": "Ge", "cell": "four atoms", "unstrained_a_by_Vegards_law_A": 5.65, "mean_strain_in_plane_percent": -0.05, "strain_along_growth_axis_percent": 0.03, "mean_tensile_stress_in_plane_GPa": -0.1, "mean_bond_lengths_A": {"Ge–Ge": 2.446}, "band_gap_eV": {"HSE06": 0.808, "HSE06 with spin–orbit coupling": 0.713}, "HSE06_valleys_above_conduction_edge_eV": {"L": [0.01, 0.01, 0.0, 0.0], "Γ": [0.09], "Δ": [0.24, 0.24, 0.23], "X": [0.44, 0.44, 0.43]}, "r2SCAN_splitting_of_top_two_valence_bands_eV": 0.003, "structure_before_relaxing": {"cell_A": [[3.993, 0.0, 0.0], [0.0, 5.647, 0.0], [0.0, 0.0, 3.996]], "symbols": ["Ge", "Ge", "Ge", "Ge"], "positions_A": [[0.0, 0.0, 0.999], [0.0, 1.412, 2.997], [1.997, 2.824, 2.997], [1.997, 4.235, 0.999]]}, "structure_after_relaxing": {"cell_A": [[3.993, 0.0, 0.0], [0.0, 5.647, 0.0], [0.0, 0.0, 3.996]], "symbols": ["Ge", "Ge", "Ge", "Ge"], "positions_A": [[0.0, 0.0, 0.999], [0.0, 1.412, 2.997], [1.997, 2.824, 2.997], [1.997, 4.235, 0.999]]}}, "second_layer": {"material": "GaAs0.6875P0.3125", "cell": "one special quasirandom structure of 32 atoms", "unstrained_a_by_Vegards_law_A": 5.584, "mean_strain_in_plane_percent": 1.13, "strain_along_growth_axis_percent": -0.62, "mean_tensile_stress_in_plane_GPa": 2.0, "mean_bond_lengths_A": {"Ga–As": 2.451, "Ga–P": 2.388}, "band_gap_eV": {"HSE06": 1.577, "HSE06 with spin–orbit coupling": 1.518}, "HSE06_valleys_above_conduction_edge_eV": {"Γ": [0.0], "L": [0.15, 0.15, 0.33, 0.32], "Δ": [0.4, 0.4, 0.42], "X": [0.44, 0.43, 0.42]}, "splitting_of_top_two_valence_bands_from_its_parents_under_this_strain_eV": 0.091, "small_cells_own_highest_level_above_the_valence_edge_eV": 0.011, "structure_before_relaxing": {"cell_A": [[7.986, 0.0, 0.0], [0.0, 11.294, 0.0], [0.0, 0.0, 7.844]], "symbols": ["Ga", "As", "Ga", "As", "Ga", "P", "Ga", "As", "Ga", "As", "Ga", "As", "Ga", "As", "Ga", "P", "Ga", "As", "Ga", "As", "Ga", "As", "Ga", "As", "Ga", "As", "Ga", "P", "Ga", "P", "Ga", "P"], "positions_A": [[0.0, 0.0, 0.98], [0.0, 1.412, 2.942], [1.997, 2.824, 2.942], [1.997, 4.235, 0.98], [0.0, 0.0, 4.902], [0.0, 1.412, 6.863], [1.997, 2.824, 6.863], [1.997, 4.235, 4.902], [0.0, 5.647, 0.98], [0.0, 7.059, 2.942], [1.997, 8.47, 2.942], [1.997, 9.882, 0.98], [0.0, 5.647, 4.902], [0.0, 7.059, 6.863], [1.997, 8.47, 6.863], [1.997, 9.882, 4.902], [3.993, 0.0, 0.98], [3.993, 1.412, 2.942], [5.99, 2.824, 2.942], [5.99, 4.235, 0.98], [3.993, 0.0, 4.902], [3.993, 1.412, 6.863], [5.99, 2.824, 6.863], [5.99, 4.235, 4.902], [3.993, 5.647, 0.98], [3.993, 7.059, 2.942], [5.99, 8.47, 2.942], [5.99, 9.882, 0.98], [3.993, 5.647, 4.902], [3.993, 7.059, 6.863], [5.99, 8.47, 6.863], [5.99, 9.882, 4.902]]}, "structure_after_relaxing": {"cell_A": [[7.986, 0.0, 0.0], [0.0, 11.294, 0.0], [0.0, 0.0, 7.848]], "symbols": ["Ga", "As", "Ga", "As", "Ga", "P", "Ga", "As", "Ga", "As", "Ga", "As", "Ga", "As", "Ga", "P", "Ga", "As", "Ga", "As", "Ga", "As", "Ga", "As", "Ga", "As", "Ga", "P", "Ga", "P", "Ga", "P"], "positions_A": [[-0.046, -0.02, 0.931], [-0.008, 1.38, 2.949], [2.001, 2.804, 2.942], [1.996, 4.241, 0.965], [-0.002, -0.054, 4.954], [-0.009, 1.376, 6.859], [1.948, 2.756, 6.867], [1.996, 4.24, 4.92], [0.001, 5.665, 0.979], [-0.008, 7.104, 2.95], [1.993, 8.513, 2.988], [1.998, 9.89, 0.967], [-0.006, 5.654, 4.907], [-0.006, 7.105, 6.86], [2.042, 8.467, 6.824], [1.998, 9.888, 4.921], [4.04, -0.043, 0.978], [4.001, 1.383, 2.952], [5.985, 2.815, 2.949], [5.99, 4.243, 0.965], [3.995, -0.08, 4.909], [4.0, 1.386, 6.859], [6.036, 2.767, 6.86], [5.99, 4.243, 4.921], [3.993, 5.69, 0.928], [4.001, 7.099, 2.95], [5.993, 8.549, 2.945], [5.988, 9.886, 0.966], [4.0, 5.68, 4.956], [4.0, 7.1, 6.859], [5.945, 8.502, 6.863], [5.988, 9.888, 4.919]]}}, "superlattice_before_relaxing": {"cell_A": [[7.986, 0.0, 0.0], [0.0, 11.294, 0.0], [0.0, 0.0, 31.681]], "symbols": ["Ge", "Ge", "Ge", "Ge", "Ge", "Ge", "Ge", "Ge", "Ge", "Ge", "Ge", "Ge", "Ge", "Ge", "Ge", "Ge", "Ge", "Ge", "Ge", "Ge", "Ge", "Ge", "Ge", "Ge", "Ge", "Ge", "Ge", "Ge", "Ge", "Ge", "Ge", "Ge", "Ge", "Ge", "Ge", "Ge", "Ge", "Ge", "Ge", "Ge", "Ge", "Ge", "Ge", "Ge", "Ge", "Ge", "Ge", "Ge", "Ge", "Ge", "Ge", "Ge", "Ge", "Ge", "Ge", "Ge", "Ge", "Ge", "Ge", "Ge", "Ge", "Ge", "Ge", "Ge", "Ga", "As", "Ga", "As", "Ga", "P", "Ga", "As", "Ga", "As", "Ga", "As", "Ga", "As", "Ga", "P", "Ga", "As", "Ga", "As", "Ga", "As", "Ga", "As", "Ga", "As", "Ga", "P", "Ga", "P", "Ga", "P", "Ga", "As", "Ga", "As", "Ga", "P", "Ga", "As", "Ga", "As", "Ga", "As", "Ga", "As", "Ga", "P", "Ga", "As", "Ga", "As", "Ga", "As", "Ga", "As", "Ga", "As", "Ga", "P", "Ga", "P", "Ga", "P"], "positions_A": [[7.986, 0.0, 0.999], [7.986, 1.412, 2.997], [1.997, 2.824, 2.997], [1.997, 4.235, 0.999], [7.986, 0.0, 4.996], [7.986, 1.412, 6.994], [1.997, 2.824, 6.994], [1.997, 4.235, 4.996], [7.986, 0.0, 8.992], [7.986, 1.412, 10.99], [1.997, 2.824, 10.99], [1.997, 4.235, 8.992], [7.986, 0.0, 12.988], [7.986, 1.412, 14.987], [1.997, 2.824, 14.987], [1.997, 4.235, 12.988], [7.986, 5.647, 0.999], [7.986, 7.059, 2.997], [1.997, 8.47, 2.997], [1.997, 9.882, 0.999], [7.986, 5.647, 4.996], [7.986, 7.059, 6.994], [1.997, 8.47, 6.994], [1.997, 9.882, 4.996], [7.986, 5.647, 8.992], [7.986, 7.059, 10.99], [1.997, 8.47, 10.99], [1.997, 9.882, 8.992], [7.986, 5.647, 12.988], [7.986, 7.059, 14.987], [1.997, 8.47, 14.987], [1.997, 9.882, 12.988], [3.993, 0.0, 0.999], [3.993, 1.412, 2.997], [5.99, 2.824, 2.997], [5.99, 4.235, 0.999], [3.993, 0.0, 4.996], [3.993, 1.412, 6.994], [5.99, 2.824, 6.994], [5.99, 4.235, 4.996], [3.993, 0.0, 8.992], [3.993, 1.412, 10.99], [5.99, 2.824, 10.99], [5.99, 4.235, 8.992], [3.993, 0.0, 12.988], [3.993, 1.412, 14.987], [5.99, 2.824, 14.987], [5.99, 4.235, 12.988], [3.993, 5.647, 0.999], [3.993, 7.059, 2.997], [5.99, 8.47, 2.997], [5.99, 9.882, 0.999], [3.993, 5.647, 4.996], [3.993, 7.059, 6.994], [5.99, 8.47, 6.994], [5.99, 9.882, 4.996], [3.993, 5.647, 8.992], [3.993, 7.059, 10.99], [5.99, 8.47, 10.99], [5.99, 9.882, 8.992], [3.993, 5.647, 12.988], [3.993, 7.059, 14.987], [5.99, 8.47, 14.987], [5.99, 9.882, 12.988], [7.94, 11.274, 16.917], [7.978, 1.38, 18.935], [2.001, 2.804, 18.928], [1.996, 4.241, 16.95], [7.984, 11.24, 20.94], [7.977, 1.376, 22.845], [1.948, 2.756, 22.853], [1.996, 4.24, 20.906], [0.001, 5.665, 16.965], [7.978, 7.104, 18.936], [1.993, 8.513, 18.974], [1.998, 9.89, 16.953], [7.98, 5.654, 20.893], [7.98, 7.105, 22.845], [2.042, 8.467, 22.81], [1.998, 9.888, 20.907], [4.04, 11.251, 16.964], [4.001, 1.383, 18.937], [5.985, 2.815, 18.935], [5.99, 4.243, 16.951], [3.995, 11.214, 20.894], [4.0, 1.386, 22.844], [6.036, 2.767, 22.845], [5.99, 4.243, 20.906], [3.993, 5.69, 16.914], [4.001, 7.099, 18.935], [5.993, 8.549, 18.931], [5.988, 9.886, 16.951], [4.0, 5.68, 20.942], [4.0, 7.1, 22.844], [5.945, 8.502, 22.849], [5.988, 9.888, 20.905], [7.94, 11.274, 24.764], [7.978, 1.38, 26.783], [2.001, 2.804, 26.775], [1.996, 4.241, 24.798], [7.984, 11.24, 28.788], [7.977, 1.376, 30.693], [1.948, 2.756, 30.7], [1.996, 4.24, 28.754], [0.001, 5.665, 24.812], [7.978, 7.104, 26.783], [1.993, 8.513, 26.821], [1.998, 9.89, 24.801], [7.98, 5.654, 28.74], [7.98, 7.105, 30.693], [2.042, 8.467, 30.658], [1.998, 9.888, 28.754], [4.04, 11.251, 24.812], [4.001, 1.383, 26.785], [5.985, 2.815, 26.783], [5.99, 4.243, 24.798], [3.995, 11.214, 28.742], [4.0, 1.386, 30.692], [6.036, 2.767, 30.693], [5.99, 4.243, 28.754], [3.993, 5.69, 24.762], [4.001, 7.099, 26.783], [5.993, 8.549, 26.778], [5.988, 9.886, 24.799], [4.0, 5.68, 28.79], [4.0, 7.1, 30.692], [5.945, 8.502, 30.697], [5.988, 9.888, 28.753]]}, "superlattice_after_relaxing": {"cell_A": [[7.986, 0.0, 0.0], [0.0, 11.294, 0.0], [0.0, 0.0, 31.681]], "symbols": ["Ge", "Ge", "Ge", "Ge", "Ge", "Ge", "Ge", "Ge", "Ge", "Ge", "Ge", "Ge", "Ge", "Ge", "Ge", "Ge", "Ge", "Ge", "Ge", "Ge", "Ge", "Ge", "Ge", "Ge", "Ge", "Ge", "Ge", "Ge", "Ge", "Ge", "Ge", "Ge", "Ge", "Ge", "Ge", "Ge", "Ge", "Ge", "Ge", "Ge", "Ge", "Ge", "Ge", "Ge", "Ge", "Ge", "Ge", "Ge", "Ge", "Ge", "Ge", "Ge", "Ge", "Ge", "Ge", "Ge", "Ge", "Ge", "Ge", "Ge", "Ge", "Ge", "Ge", "Ge", "Ga", "As", "Ga", "As", "Ga", "P", "Ga", "As", "Ga", "As", "Ga", "As", "Ga", "As", "Ga", "P", "Ga", "As", "Ga", "As", "Ga", "As", "Ga", "As", "Ga", "As", "Ga", "P", "Ga", "P", "Ga", "P", "Ga", "As", "Ga", "As", "Ga", "P", "Ga", "As", "Ga", "As", "Ga", "As", "Ga", "As", "Ga", "P", "Ga", "As", "Ga", "As", "Ga", "As", "Ga", "As", "Ga", "As", "Ga", "P", "Ga", "P", "Ga", "P"], "positions_A": [[7.987, 0.035, 0.981], [7.986, 1.508, 2.956], [2.0, 2.926, 2.996], [1.991, 4.26, 0.95], [7.987, 0.083, 4.958], [7.986, 1.488, 6.967], [1.997, 2.902, 6.994], [1.996, 4.316, 5.0], [7.987, 0.081, 8.971], [7.987, 1.494, 10.969], [1.997, 2.91, 10.995], [1.997, 4.316, 8.991], [7.987, 0.094, 12.971], [7.975, 1.436, 15.008], [1.998, 2.838, 14.954], [1.996, 4.326, 12.999], [7.986, 5.679, 1.031], [7.987, 7.144, 2.99], [1.993, 8.56, 2.987], [2.002, 9.907, 0.953], [7.986, 5.729, 4.987], [7.986, 7.141, 6.982], [1.997, 8.553, 6.989], [1.998, 9.961, 4.989], [7.986, 5.729, 8.977], [7.988, 7.138, 10.974], [1.997, 8.553, 10.992], [1.997, 9.962, 8.99], [7.983, 5.744, 12.976], [7.981, 7.098, 15.006], [1.996, 8.496, 14.95], [1.997, 9.973, 12.99], [3.992, 0.022, 1.055], [3.993, 1.509, 2.995], [5.987, 2.926, 2.997], [5.995, 4.26, 0.953], [3.993, 0.082, 4.983], [3.994, 1.489, 6.982], [5.99, 2.902, 6.992], [5.991, 4.317, 5.0], [3.993, 0.08, 8.978], [3.993, 1.494, 10.97], [5.99, 2.907, 10.988], [5.99, 4.315, 8.988], [3.993, 0.094, 12.967], [4.004, 1.434, 14.999], [5.989, 2.858, 14.935], [5.99, 4.33, 12.981], [3.993, 5.692, 0.959], [3.993, 7.143, 2.952], [5.993, 8.559, 2.983], [5.984, 9.908, 0.945], [3.994, 5.729, 4.962], [3.994, 7.14, 6.968], [5.991, 8.554, 6.993], [5.989, 9.961, 4.989], [3.994, 5.729, 8.97], [3.992, 7.137, 10.973], [5.99, 8.549, 11.008], [5.99, 9.96, 9.0], [3.996, 5.744, 12.98], [3.999, 7.099, 15.015], [5.991, 8.529, 15.004], [5.99, 9.976, 13.01], [7.932, 11.236, 16.935], [7.979, 1.291, 18.98], [1.999, 2.705, 18.938], [1.997, 4.196, 16.993], [7.983, 11.159, 20.973], [7.977, 1.301, 22.868], [1.947, 2.679, 22.854], [1.997, 4.162, 20.905], [0.0, 5.634, 16.941], [7.978, 7.025, 18.95], [1.995, 8.429, 18.989], [1.996, 9.855, 16.987], [7.98, 5.577, 20.905], [7.979, 7.025, 22.86], [2.042, 8.387, 22.82], [1.997, 9.81, 20.919], [4.047, 11.231, 16.915], [4.0, 1.29, 18.947], [5.987, 2.716, 18.945], [5.989, 4.197, 16.989], [3.994, 11.134, 20.911], [3.999, 1.311, 22.857], [6.037, 2.691, 22.847], [5.989, 4.165, 20.905], [3.993, 5.638, 16.96], [4.001, 7.023, 18.985], [5.991, 8.468, 18.95], [5.99, 9.838, 16.987], [3.999, 5.602, 20.973], [3.999, 7.021, 22.871], [5.944, 8.421, 22.854], [5.988, 9.811, 20.918], [7.939, 11.196, 24.782], [7.977, 1.302, 26.799], [2.0, 2.722, 26.77], [1.996, 4.163, 24.798], [7.985, 11.149, 28.796], [7.987, 1.327, 30.682], [1.941, 2.736, 30.73], [1.997, 4.155, 28.738], [-0.0, 5.585, 24.827], [7.976, 7.026, 26.799], [1.993, 8.432, 26.818], [1.997, 9.814, 24.804], [7.982, 5.56, 28.748], [7.987, 7.049, 30.683], [2.051, 8.44, 30.686], [1.998, 9.803, 28.744], [4.039, 11.175, 24.824], [4.001, 1.305, 26.802], [5.985, 2.736, 26.785], [5.989, 4.163, 24.801], [3.994, 11.126, 28.757], [3.992, 1.349, 30.688], [6.045, 2.732, 30.737], [5.988, 4.156, 28.755], [3.992, 5.609, 24.781], [4.002, 7.022, 26.795], [5.992, 8.473, 26.762], [5.988, 9.81, 24.792], [3.996, 5.589, 28.793], [3.992, 7.032, 30.678], [5.936, 8.44, 30.672], [5.988, 9.804, 28.724]]}, "run_times": ["r²SCAN+rVV10 relaxation of a strained layer in VASP, 2 runs (4 to 32 atoms): 59 to 996 s each on 16 vCPUs (AMD EPYC, Intel Xeon).", "r²SCAN and HSE06 levels of a strained layer in VASP, 2 runs (4 to 32 atoms): 213 to 1,503 s each on 16 vCPUs (AMD EPYC, Intel Xeon).", "r²SCAN levels of a strained layer, without and with spin–orbit coupling, in VASP, 2 runs (4 to 32 atoms): 56 to 667 s each on 16 vCPUs (Intel Xeon).", "r²SCAN relaxation of the superlattice in VASP (128 atoms): 1,902 s on 60 vCPUs (AMD EPYC)."]}